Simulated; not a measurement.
{"formula": "MnNi2Au", "space_group": "I4/mmm", "property": "magnetocrystalline anisotropy and orbital moments", "method": {"name": "r²SCAN with spin–orbit coupling, in the projected form, by second variation, summed by tetrahedra", "program": "dft", "known_error": "On 20 ferromagnetic metals in our tests, given their measured structures and orders, it had the measured easy direction for 16 and the anisotropy constant within a factor of two for 10, but another order can reverse its sign. r²SCAN has no unique form for spins that can tilt. On 60 random magnets with small cells, in the DFT code but with smearing, older PAW data and coarser k-meshes, the spin–orbit part in its multicollinear form, which we trust less, differed from the projected form's by a median of 21%, and had the other sign for 6. In the projected form, second variation came within 10% of self-consistent runs for 56 of the 58 of those that had both."}, "notes": ["The anisotropy field is 2K/M, the magnetic hardness is √(K/μ₀M²), and the bound on the energy product is for a coercivity as large as that field.", "With so heavy an element, second variation can be a third off a self-consistent result.", "The anisotropy is for 0 K, and includes the dipolar energy. We haven't tested the orbital moments against measurements.", "The remaining notes are on the crystal's structure and ground state.", "r²SCAN can give a metal moments that are too large, or that the real one lacks, and can choose the wrong order."], "values": {"anisotropy_constant_MJ_per_m3": 1.71, "anisotropy_energy_meV_per_magnetic_atom": 0.19, "easy_axis": "c", "direction_is_clear_of_the_k_point_error": true, "anisotropy_field_T": 4.0, "magnetic_hardness_parameter": 1.36, "bound_on_the_energy_product_kJ_per_m3": 232, "spin_magnetisation_T": 1.08, "orbital_moments_μB": {"spins along c": {"Mn": 0.001, "Ni": 0.038, "Au": 0.023}, "spins along a": {"Mn": 0.016, "Ni": 0.022, "Au": 0.028}}}, "structure": {"cell": {"a": 3.794, "c": 7.25}, "sites": [["Mn", "2a", 0, 0, 0], ["Ni", "4d", 0, 0.5, 0.25], ["Au", "2b", 0, 0, 0.5]], "relaxed_in": "r²SCAN", "starting_structure": "a calculated one from the Alexandria database"}, "ground_state": {"method": "r²SCAN", "program": "dft", "energy_above_hull_meV_per_atom": 102, "magnetic_order": "ferromagnetic"}, "notes_on_the_results": {"notes": ["Spin–orbit coupling is added to the collinear state by second variation. In r²SCAN the spin moments within atomic spheres are Mn 3.81, Ni 0.53, Au 0.06 μB. The magnetic atoms are taken to be those of Mn and Ni.", "The easy axis is c. Spins at right angles to it, along a, cost 0.186 meV per magnetic atom more, so K = 1.71 MJ/m³, to within about 0.06 from the k-points and how they are summed.", "In meV per magnetic atom, the energy along a less that along c is made of +0.188 from spin–orbit coupling in second variation with smearing, −0.004 from removing the smearing and +0.002 from the dipolar fields between the atoms (without a sample's shape). Half the change in each element's spin–orbit energy is Mn +0.035, Ni +0.090, Au +0.028. That splits what two elements cause together equally between them, and would add up to the first part if second order were exact.", "Orbital moments are means over a site's atoms, projected on orthogonalised (Löwdin) atomic orbitals, in second variation, and positive where parallel to the atom's spin.", "The dipolar part is summed over the spin density of the run without spin–orbit coupling. It leaves out each atom's field on itself, taking an atom to be all the points that lie nearest to it.", "In its projected form, r²SCAN sees the spin density only along the direction that is being tested, so a tilt of the spins away from that direction has no exchange field.", "The finest k-mesh has 6,912 points. The directions' energies are summed on it by tetrahedra, which have no smearing but converge more slowly with the k-mesh. The density, the spin and orbital moments and the elements' shares have a Gaussian smearing of 0.1 eV. The PAW data and the cutoff, of 528 eV, are the defaults of the DFT code."]}, "run_times": {"this_property": ["r²SCAN single point (4 atoms, 864 k-points, spin-polarised): 14 s on 4 vCPUs (Intel Xeon).", "NumPy and SciPy, dipolar sum over the spin density: 2 s on 4 vCPUs (Intel Xeon).", "r²SCAN single point with force-theorem magnetic anisotropy, continued from the converged state (4 atoms, 864 k-points, 6,912-point k-mesh for the non-self-consistent bands, spin-polarised): 1.8 min on 4 vCPUs (Intel Xeon).", "Together these used 8.2 vCPU-minutes."]}}